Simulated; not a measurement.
{"formula": "C5H10N2O", "space_group": "Cc", "property": "Bader charges", "method": {"name": "r²SCAN+rVV10, with Bader's analysis of the density", "program": "our DFT code", "known_error": "In our tests on over 100 crystals, our DFT code's and VASP's mean charges of an element differed by 0.01 e in the median, and by about 0.3 e at most, in perchlorates, where our DFT code's match a calculation with all the electrons."}, "notes": ["Sites are numbered by element in the order of the structure's list, and are given only where an element's atoms differ by 0.05 e or more.", "A Bader charge is not an oxidation state: in a salt it's usually smaller, and in an alloy it also counts how the atoms share the space.", "Our own script averages the atoms' charges, and gives any maximum of the density on a bond between two like atoms of a non-metal or metalloid to those atoms.", "The remaining notes are on the crystal's structure and ground state.", "In a crystal of molecules, the gap in r²SCAN+rVV10 was typically 35 to 45% narrower than by G₀W₀ in our tests."], "structure": {"cell": {"a": 13.059, "b": 10.871, "c": 4.5, "beta": 104.95}, "sites": [["C", "4a", 0, 0.1261, 0], ["C", "4a", 0.0085, 0.2872, 0.3022], ["C", "4a", 0.0498, 0.3767, 0.5534], ["C", "4a", 0.3113, 0.3346, 0.1589], ["C", "4a", 0.4077, 0.3084, 0.4102], ["H", "4a", 0.0258, 0.043, 0.9113], ["H", "4a", 0.0809, 0.3297, 0.7725], ["H", "4a", 0.1137, 0.433, 0.5083], ["H", "4a", 0.1347, 0.1555, 0.3798], ["H", "4a", 0.2445, 0.3601, 0.2518], ["H", "4a", 0.2466, 0.0236, 0.7505], ["H", "4a", 0.287, 0.2543, 0.0114], ["H", "4a", 0.3122, 0.117, 0.5886], ["H", "4a", 0.326, 0.4103, 0.0156], ["H", "4a", 0.486, 0.0622, 0.0752], ["O", "4a", 0.2445, 0.0678, 0.5572], ["N", "4a", 0.0629, 0.1878, 0.2474], ["N", "4a", 0.4146, 0.2076, 0.6004]], "relaxed_in": "r²SCAN+rVV10", "starting_structure": "a measured one from the Crystallography Open Database"}, "values": {"mean_charges_e": {"C": 0.38, "H": 0.21, "O": -1.3, "N": -1.34}, "charges_of_unlike_sites_e": {"C1": 0.34, "C2": 1.09, "C3": 0.0, "C4": 0.0, "C5": 0.45, "H1": 0.1, "H2": 0.05, "H3": 0.02, "H4": 0.54, "H5": 0.01, "H6": 0.64, "H7": 0.04, "H8": 0.63, "H9": 0.03, "H10": 0.06, "N1": -1.38, "N2": -1.3}, "mean_basin_volumes_Å3": {"C": 9.5, "H": 5.6, "O": 20.2, "N": 14.8}}, "ground_state": {"method": "r²SCAN+rVV10", "program": "our DFT code", "energy_above_hull_meV_per_atom": 93, "magnetic_order": "none"}, "notes_on_the_results": {"notes": ["The remaining notes are on the crystal's structure and ground state.", "Its volume ends 8% smaller than in the measured structure from which it began. The calculation leaves out thermal and zero-point expansion."]}, "run_times": {"this_property": ["Our DFT code, r²SCAN+rVV10 single point with Bader charges (36 atoms, 135 k-points): 23 s on 16 vCPUs (AMD EPYC)."]}}